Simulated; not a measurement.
{"formula": "BaIrInGe", "space_group": "P4/nmm", "property": "relaxed structure and formation energy", "method": {"name": "r²SCAN", "program": "our DFT code", "known_error": "On alloys and other crystals with few anions or none in our tests, it missed measured formation enthalpies by 0.05 eV per atom and volumes by 1.5% on average. Its competing phases and elements may have used any of our builds. Put on one zero, their energies agreed within 0.13 meV per atom in nine of ten, but about one magnetic run in fifty ended in another state."}, "notes": ["A learned potential took the relaxation's first steps, and DFT finished it. No distortion of lower symmetry was looked for, except any that an order of spins or orbitals brings, so the crystal may be unstable against one.", "The values with spin–orbit coupling rest on a further run, with no atom moved. All the others leave it out. In our tests on six compounds, our DFT code and VASP differed by 0.01 eV per atom on average in the coupling's effect on the formation energy.", "The hull is built from a list of measured and predicted phases of these elements, in the same method. Most of those were relaxed by a learned potential and then loosely by DFT, which in a few left the potential's cell as it was.", "In our tests the cohesive energies of 22 transition metals missed by 0.4 eV per atom on average, and a compound carries its elements' errors in proportion.", "The states at the Fermi level are averaged over about 0.1 eV.", "The formation energy is relative to bcc Ba, fcc Ir, tetragonal In and diamond Ge.", "Our list of phases has no other structure of this formula, so none was compared."], "structure": {"origin_choice": 2, "cell": {"a": 4.207, "c": 12.371}, "sites": [["Ba", "2c", 0.25, 0.25, 0.2352], ["Ir", "2a", 0.75, 0.25, 0], ["In", "2b", 0.75, 0.25, 0.5], ["Ge", "2c", 0.25, 0.25, 0.8961]], "relaxed_in": "r²SCAN", "before_relaxation": {"source": "a calculated one from the Alexandria database", "space_group": "P4/nmm", "origin_choice": 2, "cell": {"a": 4.25, "c": 12.377}, "sites": [["Ba", "2c", 0.25, 0.25, 0.2347], ["Ir", "2a", 0.75, 0.25, 0], ["In", "2b", 0.75, 0.25, 0.5], ["Ge", "2c", 0.25, 0.25, 0.8945]]}}, "values": {"formation_energy_eV_per_atom": -0.586, "energy_above_hull_meV_per_atom": 98, "cohesive_energy_eV_per_atom": 4.45, "band_gap_eV": 0.0, "states_at_fermi_level_per_eV_per_atom": 0.26, "unenhanced_sommerfeld_coefficient_mJ_per_K2_per_mol_of_atoms": 0.6, "density_g_per_cm3": 7.84, "volume_Å3_per_atom": 27.37, "magnetic_order": "none", "formation_energy_with_spin_orbit_eV_per_atom": -0.573, "band_gap_with_spin_orbit_eV": 0.0, "states_at_fermi_level_with_spin_orbit_per_eV_per_atom": 0.27, "dimensions_of_bonding": 3, "is_polar": false, "nearest_neighbours_Å": {"Ir–Ge": 2.47, "In–In": 2.97, "Ba–Ge": 3.39}, "neighbours": {"Ba": "4 Ge at 3.39 Å, 4 Ir at 3.59 Å, 4 In at 3.89 Å and 4 Ba at 4.21 Å [1 more Ge at 4.20 Å]", "Ir": "4 Ge at 2.47 Å, 4 Ir at 2.97 Å and 4 Ba at 3.59 Å", "In": "4 In at 2.97 Å and 4 Ba at 3.89 Å", "Ge": "4 Ir at 2.47 Å and 4 Ba at 3.39 Å"}, "shortest_distances_of_other_pairs_Å": {"Ge–Ge": 3.93}, "lowest_mixture_of_other_formulas": [{"formula": "BaIr2Ge2", "space_group": "P2_1/c", "share_of_atoms": 0.625, "formation_energy_eV_per_atom": -0.701, "structure_is_by_analogy": true}, {"formula": "BaIn2", "space_group": "Imma", "share_of_atoms": 0.375, "formation_energy_eV_per_atom": -0.655, "structure_is_from": "the Materials Project"}], "energy_above_that_mixture_meV_per_atom": 98}, "notes_on_the_results": {"notes": ["No moments survive from a start with parallel spins.", "Its electrons could fill whole bands, but these overlap the next by at least 1.73 eV."]}, "run_times": {"relaxation_and_ground_state": ["The learned potential PET-MAD, first guess at the structure, which DFT may not use (8 atoms): 14 s on 4 vCPUs (AMD EPYC).", "Our DFT code, r²SCAN single point, 4 runs (8 atoms): from 8 s (50 k-points, spin-polarised) to 15 s (144 k-points, spin-polarised, light settings) on 4 vCPUs (AMD EPYC), summing to 45 s.", "Our DFT code, r²SCAN relaxation (8 atoms, 243 k-points, 5 steps): 11 s on 16 vCPUs (AMD EPYC).", "Our DFT code, r²SCAN single point with band energies (8 atoms, 196 k-points, bands at 121 k-points): 9 s on 16 vCPUs (AMD EPYC).", "Our DFT code, r²SCAN single point with density of states (8 atoms, 147 k-points, 1,176-point k-mesh for the density of states): 19 s on 4 vCPUs (AMD EPYC).", "Our DFT code, r²SCAN+SOC single point with density of states (8 atoms, 147 k-points, 1,176-point k-mesh for the density of states): 23 s on 16 vCPUs (AMD EPYC).", "Together these used 17 vCPU-minutes."]}}